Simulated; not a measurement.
{"title": "Further dissociation, on bare Ir(111): first SiH₄ dissociates at its bond to H; and in this step the fragment gives H to the face", "sort": "further dissociation", "process": "Steps of this sort occur in chemical vapour and atomic layer deposition. These molecules and this surface are one of many combinations that were calculated for comparison, and need not be a working process.", "equation": "SiH₃* → SiH₂* + H*", "notation": "A star marks what is bound to the surface.", "surface": "bare Ir(111), carrying the product of SiH₄ → SiH₃* + H*. Its Si atom is bonded to three Ir of the face's own", "molecules": ["SiH₄, silane"], "series": [{"series": "on several surfaces: first SiH₄ dissociates at its bond to H; and in this step the fragment gives H to the face", "what_changes": "the surface", "here": "bare Ir(111)"}, {"series": "on bare Ir(111): SiH₄ loses one H after another, the first as it arrives from the gas", "what_changes": "the number of ligands already lost", "here": 1}], "method": {"slab": "The slab was cut from the bulk crystal, with 4 atomic layers. The lowest 2 are held at the bulk's places. The cell has r²SCAN+rVV10's own lattice constants. For this record DFT relaxed all but the 32 held atoms of the slab's 69 (Ir₆₄SiH₄), in a periodic cell of 10.84 by 10.84 Å at 120° (1.02 nm²) that is 22.5 Å high.", "dft": "Plane-wave PAW DFT in our DFT code, with a cutoff of 570 eV (around which the plane waves fade out), a 3×3 mesh of k-points shifted from Γ by 0.5 and 0.5 of a step, Gaussian smearing of 0.2 eV and a dipole correction. Structures were converged on r²SCAN+rVV10's own forces, to 0.03 eV/Å unless a doubt says otherwise, by our optimiser, in which a learned potential only chooses the next point. Each energy is then a single point with a search for lower electronic states, magnetic ones included. The values in rev-vdW-DF2 and RPBE are such single points on r²SCAN+rVV10's structures, and not those methods' own minima or saddles. RPBE has no dispersion term, so can put a state that dispersion binds, as it does a large adsorbed molecule, far too high. The values on a finer k-mesh are single points on the same structures. VASP 6.6.1 repeated r²SCAN+rVV10's single points, with its own PAW datasets and a cutoff of 600 eV.", "search": "Paths were searched with the potential PET-MAD (PET-MAD-S 1.6, learned from r²SCAN without spin), with D3(BJ) added. From 6 choices of reacting atoms it relaxed 216 poses with the bonds half made, tried to climb from 28 of them to saddles, and drove the bonds from 20 other starts, and found 20 paths, repeats included. The choices were of these sorts: towards an Ir atom bonded to nine Ir and one Si; towards an IrH bonded to nine Ir and one Si; towards an Ir atom bonded to nine Ir. A second learned potential made 152 further searches for saddles. The path that is given began as the second potential's proposal. 9 of the lowest paths were then tried in DFT. The record gives one that runs downhill from the gas if there is one, and otherwise the lowest, preferring those without side reactions. A lower path, or another reaction altogether, may exist.", "zero_point_terms": "They are harmonic, from the vibrations of 8 atoms at and around the reacting bonds, with all the others held. Each is for r²SCAN+rVV10's own states, and needn't suit a method whose value is between others.", "warnings": "The optimiser's points go through the program's interface for dynamics, which can warn of a trajectory's energy whenever the search jumps to an unrelated structure. A real change of electronic state at a given structure shows against its single point, and is then listed as a doubt."}, "known_errors": ["This sort of step hasn't been checked against measurements. Where 17 of our saddles' energies from the gas were set against experiments, mostly for small molecules on silicon and metals, r²SCAN+rVV10 was off by 0.38 eV on average (70% of their mean size), and too low in 16. On the same structures the error was 0.30 eV (55%) in rev-vdW-DF2, 0.28 eV (51%) in RPBE.", "In 97 random steps of this kind, searched with one potential, a second search with twice the tries found a path more than 0.1 eV lower, or one with no barrier, in 16, where barriers averaged 0.9 eV. Three slower ones hadn't ended, and neither search can find a mechanism that wasn't among its routes.", "On our structures, mostly of non-metals, VASP's single points repeated 133 of r²SCAN+rVV10's barriers to 0.008 eV on average (1% of their mean size), and 159 reaction energies to 0.012 eV (1%). A finer k-mesh moved such values by under 0.01 eV on average (under 1%), and by 0.17 eV at most.", "Energies are electronic ones, extrapolated to no smearing, with no zero-point, thermal or entropy terms and no spin–orbit coupling. They hold for this slab and coverage, and the slab's size wasn't varied for this case."], "doubts": ["Some of these results are doubtful; see the notes after them."], "reacting_bonds": {"site_and_mechanism": "towards an IrH bonded to nine Ir and one Si", "bonds_to_break": ["Si65–H68"], "pairs_that_the_search_drew_together": ["H68–Ir52"]}, "outcome": "No saddle was found, and the barrier is unknown. It's probably small, as the path reached the product from a minimum with no clear hump.", "values": [{"quantity": "barrier", "definition": "No saddle was found, in r²SCAN+rVV10. The other methods didn't test that.", "eV": null}, {"quantity": "reaction energy"}, {"quantity": "reaction energy to the lowest product found"}], "states": {"about": "All of these are r²SCAN+rVV10's, unless a key names another method. An atom's number is its place in the cell, and a bonded neighbour is any atom within about 1.3 times the sum of the covalent radii, which at a saddle can be a mere contact. Energies count from the surface before the step, with any arriving gas far away. Stiff vibrations are the harmonic ones above 1300 cm⁻¹, of the atoms around the reacting bonds alone. A d band's centre is taken from 10 eV below the Fermi level to 5 eV above. The dipole is the whole cell's, and is positive where its positive end is on top.", "in_order": [{"state": "the surface before the step", "is": "a minimum", "energy_eV": 0.0, "lengths_Å": {"Si65–H68": 1.49, "H68–Ir52": 3.3}, "stiff_vibrations_per_cm": [2116, 2123, 2172], "bonded_neighbours_Å": {"Ir52": "H67 1.80, Si65 2.33, 9 Ir at 2.73 to 2.78", "Si65": "H68 1.49, H66 1.50, Ir52 2.33, Ir49 2.37, Ir64 2.88", "H68": "Si65 1.49"}, "bader_charges_e": {"Ir52": -0.53, "Si65": 2.4, "H68": -0.67}, "work_function_eV": 5.28, "d_band_centres_from_the_fermi_level_eV": {"Ir52": -2.73}, "dipole_e_Å": 0.2}, {"state": "the path's start", "is": "no minimum, but the point from which DFT's free relaxation began, as the potential's search placed it", "energy_eV": -0.47, "lengths_Å": {"Si65–H68": 1.86, "H68–Ir52": 1.63}, "other_bonds_since_the_reactants": "Ir50–H69 formed"}, {"state": "the path's end", "is": "a minimum", "energy_eV": -0.75, "lengths_Å": {"Si65–H68": 2.13, "H68–Ir52": 1.6}, "stiff_vibrations_per_cm": [1348, 2134, 2218], "bonded_neighbours_Å": {"Ir52": "H68 1.60, Si65 2.35, 9 Ir at 2.69 to 2.85", "Si65": "H66 1.48, Ir64 2.29, Ir49 2.30, Ir52 2.35", "H68": "Ir52 1.60"}, "bader_charges_e": {"Ir52": -0.38, "Si65": 2.12, "H68": -0.09}, "work_function_eV": 5.11, "dipole_e_Å": 0.3, "other_bonds_since_the_reactants": "Ir50–H69, Ir54–H69 and Ir55–H67 formed, and Ir52–H67 parted"}]}, "structures": {"about": "Positions in Å of the reacting groups and the atoms that hold them, with the vacuum along +z. The slab is periodic in its plane, so two bonded atoms may be printed a cell apart. The minima and saddles are r²SCAN+rVV10's.", "the path's start": "Ir49 0.00 6.32 12.65; Ir52 1.37 3.91 12.76; Ir64 -1.43 3.87 12.60; Si65 -0.25 4.78 14.33; H66 -0.28 4.81 15.80; H68 1.39 3.91 14.39", "the path's end": "Ir49 0.00 6.30 12.68; Ir52 1.41 3.88 12.75; Ir64 -1.42 3.87 12.64; Si65 -0.12 4.70 14.33; H66 -0.09 4.68 15.81; H68 1.75 3.68 14.30"}, "notes_on_the_results": {"doubts": ["On the prepared surface one H had left the Si atom, which the equations don't show."]}, "run_times": ["search for the lowest product with the learned potential PET-MAD and D3(BJ), 2 runs (69 atoms): 201 to 241 s each on 16 vCPUs (AMD EPYC).", "first guesses at the step's saddles with the learned potential PET-MAD and D3(BJ), 2 runs (69 atoms): 229 to 361 s each on 16 vCPUs (AMD EPYC, Intel Xeon).", "relaxations with a learned potential, and not DFT, 2 runs (69 atoms): 19 to 28 s each on one shared H100.", "checks of the proposed structures with the learned potential PET-MAD and D3(BJ), 3 runs (69 atoms): 10 to 85 s each on 8 vCPUs (AMD EPYC).", "r²SCAN+rVV10 relaxation in our DFT code, with the learned potential PET-MAD choosing the steps, 9 runs (64 to 69 atoms): 104 to 1,002 s each on 16 vCPUs (AMD EPYC, Intel Xeon).", "r²SCAN+rVV10 single point in our DFT code, with a search for lower electronic states, 11 runs (64 to 69 atoms): 474 to 2,263 s each on 16 vCPUs (AMD EPYC, Intel Xeon).", "r²SCAN+rVV10 relaxation of a molecule in our DFT code, with the learned potential PET-MAD choosing the steps (5 atoms): 14 s on 8 vCPUs (AMD EPYC).", "r²SCAN+rVV10 single point of a molecule in our DFT code, with a search for lower electronic states (5 atoms): 24 s on 8 vCPUs (AMD EPYC).", "search for the step's paths with the learned potential PET-MAD and D3(BJ) (69 atoms): 2,568 s on 16 vCPUs (AMD EPYC).", "searches for saddles and their ends with a learned potential, and not DFT, 3 runs (69 atoms): 10 to 89 s each on one shared H100.", "r²SCAN+rVV10 search for saddles and their ends in our DFT code, with the learned potential PET-MAD choosing the steps (69 atoms): 10,200 s on 16 vCPUs (AMD EPYC 9755).", "rev-vdW-DF2 single point in our DFT code, with a search for lower electronic states, 3 runs (69 atoms): 523 to 926 s each on 16 vCPUs (Intel Xeon).", "RPBE single point in our DFT code, with a search for lower electronic states, 3 runs (69 atoms): 241 to 521 s each on 16 vCPUs (AMD EPYC, Intel Xeon).", "r²SCAN+rVV10 single point in our DFT code, with a search for lower electronic states, 3 runs (69 atoms): 882 to 1,509 s each on 32 vCPUs (AMD EPYC, AMD EPYC 9755, Intel Xeon).", "r²SCAN+rVV10 force constants by finite differences in our DFT code, 2 runs (69 atoms): 2,074 to 2,599 s each on 16 vCPUs (Intel Xeon)."]}